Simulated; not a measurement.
{"formula": "Ag2GeSeS2", "space_group": "Cmc2_1", "property": "effective masses", "method": {"name": "r²SCAN without spin–orbit coupling or phonons, as the bare bands' conductivity masses, averaged over each edge's carriers at 300 K", "program": "The DFT code and BoltzTraP2 26.3.1"}, "notes": ["A carrier's mass is the harmonic mean over directions.", "The distance to the next band is the least at one k-point, among the states within 0.1 eV of the edge.", "Coordinates of k are in the reciprocal axes of the conventional cell.", "The remaining notes are on the crystal's structure and ground state.", "r²SCAN puts Cu's and Ag's filled d levels too high, so such a compound's gap is typically 0.6 to 1.1 eV too narrow, and can close."], "caution": "Some of these results are doubtful; see the notes after them.", "values": {"electron_mass_mₑ": 0.16, "electron_masses_by_direction_mₑ": {"along c": 0.12, "along b": 0.19, "along a": 0.2}, "electron_density_of_states_mass_mₑ": 0.16, "effective_density_of_conduction_states_at_300_K_per_cm3": 1.5e+18, "conduction_bottom_at": "Γ", "distance_to_the_next_conduction_band_eV": 1.07, "hole_mass_mₑ": 0.95, "hole_masses_by_direction_mₑ": {"along a": 0.74, "along c": 1.1, "along b": 1.2}, "hole_density_of_states_mass_mₑ": 1.6, "effective_density_of_valence_states_at_300_K_per_cm3": 5.3e+19, "valence_top_at": "near k = (1, 0.25, 0)", "distance_to_the_next_valence_band_eV": 0.03}, "structure": {"cell": {"a": 11.934, "b": 7.116, "c": 6.653}, "sites": [["Ag", "8b", 0.1677, 0.1425, 0], ["Ge", "4a", 0, 0.3343, 0.4588], ["Se", "4a", 0, 0.3472, 0.8301], ["S", "8b", 0.1555, 0.1912, 0.3757]], "relaxed_in": "r²SCAN", "starting_structure": "a calculated one, made by putting other elements into a structure from the Materials Project or the Crystallography Open Database and relaxing it with the learned potential PET-OMat"}, "ground_state": {"method": "r²SCAN", "program": "dft", "energy_above_hull_meV_per_atom": 8, "magnetic_order": "none"}, "notes_on_the_results": {"notes": ["HSE06 puts the valence top at Γ, so the holes' masses may differ from these.", "The gap of these bands, 0.80 eV, is well under HSE06's with spin–orbit coupling, 1.44, so a light band's mass is probably too light."], "on_the_method": {"known_error": "These bands' gap is far from HSE06's, which our tests don't cover, and a light band's mass can then be off by a factor of two or more."}}, "run_times": {"this_property": ["r²SCAN single point with band energies, 2 runs (12 atoms, 96 k-points): 14 s (bands at 1 k-point) and 29 s (bands at 45 k-points) on 4 vCPUs (AMD EPYC).", "r²SCAN single point with band energies, 5 runs (12 atoms, 96 k-points): from 19 s (bands at 134 k-points) to 67 s (bands at 254 k-points) on 16 vCPUs, summing to 3.1 min.", "BoltzTraP2, band interpolation and Boltzmann transport (12 atoms, 5 bands, 603 irreducible k-points): 18 s on 4 vCPUs (AMD EPYC).", "Together these used 53 vCPU-minutes."]}}